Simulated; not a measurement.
{"formula": "Sr2LaGaO5", "space_group": "Fmmm", "property": "point defect", "of": {"defect": "Sr vacancy", "site": ["Sr", "8f", 0.25, 0.25, 0.25]}, "method": {"name": "DD-RSH-CAM supercell at one k-point, with the atoms held where r²SCAN left them after a search in PBEsol, and corrected for its size", "program": "VASP 6.6.1, with our DFT code for the band gap and the permittivities, and pydefect 0.10.1 for the correction"}, "notes": ["VASP then ran DD-RSH-CAM on four of the defect's structures and on the perfect cell, with the atoms held. Those are the states that were stable in r²SCAN or might become so, and the hybrid hasn't tested any other charge. The valence-band top is the perfect cell's highest level, moved by r²SCAN's step from its k-point to the true top, and the gap of 6.3 eV is DD-RSH-CAM's by our DFT code. DD-RSH-CAM's share of exact exchange falls from 100% at short range to 26% at long range, which is the inverse of the crystal's electronic permittivity, and is half way between at 0.3 Å.", "At a charge of 0 or above, the vacancy's holes can bond the anions around it in many ways. So further starting structures brought those anions together, or moved one towards the empty site. The most promising new structures, if any, were also relaxed in r²SCAN, and count where it finds them clearly lower. A still lower one isn't ruled out. Much of the conduction-band bottom lies on La, whose 4f levels r²SCAN misplaces, so the defect's levels are less sure than usual.", "Only the nearest neighbours are listed, so longer bonds may be left out.", "In our tests on nine oxides of Zn, Cd or main-group metals, DD-RSH-CAM's gap was always wider than the measured one, by 0.7 eV on average. So this gap may be too wide, and levels may lie nearer one edge or both than is given.", "The remaining notes are on the crystal's structure and ground state.", "The gap in r²SCAN is typically 20 to 30% too narrow, by our tests."], "caution": "Some of these results are doubtful; see the notes after them.", "structure": {"cell": {"a": 9.583, "b": 9.702, "c": 11.353}, "sites": [["Sr", "8f", 0.25, 0.25, 0.25], ["Sr", "8g", 0.1734, 0, 0], ["La", "8h", 0, 0.3208, 0], ["Ga", "8i", 0, 0, 0.2486], ["O", "8e", 0.25, 0.25, 0], ["O", "16m", 0, 0.1474, 0.1463], ["O", "16n", 0.1429, 0, 0.356]], "relaxed_in": "r²SCAN", "starting_structure": "a calculated one from the Materials Project"}, "values": {"host_band_gap_eV": 6.3, "stable_charges": null, "transition_levels": [{"charges": "+2/0", "above_valence_band_eV": null, "below_conduction_band_eV": null}, {"charges": "0/-1", "above_valence_band_eV": 1.2, "below_conduction_band_eV": 5.1}, {"charges": "-1/-2", "above_valence_band_eV": 1.96, "below_conduction_band_eV": 4.34}]}, "ground_state": {"method": "r²SCAN", "program": "our DFT code", "energy_above_hull_meV_per_atom": 4, "magnetic_order": "none"}, "notes_on_the_results": {"notes": ["Charges from +2 to −2 were calculated, in a supercell of 72 atoms whose images lie 9.7 Å apart. There, at one mean-value k-point, away from Γ, VASP relaxed 30 defect structures with PBEsol, and then, with r²SCAN, the best at each charge that the defect held. A relaxation stops, often at its first step in the second functional, once it is predicted to gain under 4 meV more in the first or 8 meV in the second, and that gain is counted. One that runs out of steps may have up to 50 meV left. The size correction (after Kumagai and Oba) uses a static permittivity of 36 to 53 by axis. Of two sites it is on the one that is lowest at a charge of −2, by 0.47 eV in PBEsol. Its other charges were started only there, and on another site its levels may differ.", "As the Fermi level rises through the gap, the defect's charge seems to go from +2 to 0, then −1, then −2. (+2/0) isn't settled: at a charge of +1, its electron might trap itself in so polar a crystal, and no distortion that would trap it was calculated. Whatever that state's energy, the charges +2 and 0 cross 1.16 eV above the valence-band top and 5.14 eV below the conduction-band bottom. The charge of 0 may not be stable at all, since the state at a charge of +1 may lie lower. (0/−1) lies 1.20 eV above the valence-band top and 5.10 eV below the conduction-band bottom. (−1/−2) lies 1.96 eV above the valence-band top and 4.34 eV below the conduction-band bottom.", "Counting from the valence-band top, the study from r²SCAN's energies, in HSE06's gap of 5.0 eV, has (+2/−1) unsettled at 0.09 eV; (−1/−2) at 0.91 eV. That puts (−1/−2) 4.08 eV below HSE06's conduction-band bottom. That study's energy at a charge of −1 isn't plain r²SCAN's, whose self-interaction tends to spread a carrier. The trapped hole's energy is taken from its orbital, as calculated in the same structure without that carrier.", "At a charge of −2, its 10 nearest O (at first 2.84 to 2.90 Å away) move about 0.2 Å outwards, and its 4 nearest Ga (at first 3.41 Å away) move about 0.05 Å inwards. At a charge of −1, with one unpaired electron and 89% of the atoms' spin on one O, its 10 nearest O (at first 2.84 to 2.90 Å away) move by up to 0.3 Å outwards and 0.1 Å inwards, and its 4 nearest Ga (at first 3.41 Å away) move about 0.05 Å inwards. At a charge of 0, one O atom nearby moves 1.5 Å towards the site, and then has 1 O at 1.51 Å. At a charge of +2, one O atom nearby moves 1.5 Å towards the site, and then has 1 O at 1.51 Å, while one other O atom moves 1.4 Å towards the site, and 4 atoms have between them formed 2 O–O bonds of 1.51 Å.", "At a charge of +2, DD-RSH-CAM leaves a force of 1.4 eV/Å, net of any in the perfect cell, on an atom, so that state might gain up to some tenths of an eV by relaxing. With self-interaction taken out, the study in r²SCAN traps a hole 0.91 eV from the valence-band top, at a charge of −1. Methods can differ by half an eV or more on such a carrier, even on one structure.", "The study in r²SCAN has these doubts, which the hybrid hasn't tested. With the Fermi level at the conduction-band bottom, La on Sr's site and a distant vacancy of La together cost 2.4 eV less, so there this vacancy may turn into such a pair."], "on_the_method": {"known_error": "This sort of defect wasn't checked systematically, but donors' levels deeper than 0.1 eV were 0.4 eV from measured ones on average, and anion vacancies' 0.2 eV."}}, "run_times": {"this_property": ["Our DFT code, r²SCAN DFPT permittivity and Born charges with their ground state (18 atoms, 32 k-points, further k-points of its own for the field's response): 13 s on 16 vCPUs (AMD EPYC).", "Our DFT code, RPA@r²SCAN dielectric matrix at one q-point with its ground state (18 atoms, 4 k-points, 1,101 empty bands, 150 eV screening cutoff): 21 s on 16 vCPUs (AMD EPYC).", "Our DFT code, DD-RSH-CAM single point (18 atoms, 3×3×3 k-mesh): 86 s on 16 vCPUs (Intel Xeon).", "Our DFT code, DD-RSH-CAM's screened stand-in single point with band energies (18 atoms, 3×3×3 k-mesh, bands at 2 k-points): 41 s on 16 vCPUs (AMD EPYC).", "Our DFT code, r²SCAN single point (18 atoms, 32 k-points): 14 s on 4 vCPUs (Intel Xeon).", "Our DFT code, HSE06 single point with band energies (18 atoms, 3×3×3 k-mesh, bands at 2 k-points): 72 s on 16 vCPUs (Intel Xeon).", "Our DFT code, r²SCAN single point with band energies (18 atoms, 75 k-points, bands at 4 k-points): 26 s on 4 vCPUs (Intel Xeon).", "Our DFT code, r²SCAN DFPT Γ-point phonons, permittivity and Born charges with their ground state (18 atoms, 32 k-points, further k-points of its own for the field's response): 35 s on 16 vCPUs (AMD EPYC).", "pydefect, finite-size charge corrections, 32 runs: 2 to 5 s each on 4 vCPUs, summing to 78 s.", "Its runs, timed or not, include those on the perfect crystal, and the semilocal search for the defect's structures."]}}